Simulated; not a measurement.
{"formula": "V2O3F", "space_group": "Amm2", "property": "orbital make-up of the electronic states", "method": {"name": "r²SCAN+U (U = 1 eV on V), with Löwdin's projections of the states", "program": "our DFT code", "known_error": "In our tests on eleven compounds of Cr to Ni, VASP's U, which acts on other orbitals than our DFT code's, gave the d states 1 to 9 points more of the valence edge, in one made the lowest empty state another band's, and moved the d states' centre up by up to 0.4 eV and the anion's p down by up to 0.6 in the five where those were compared, while another choice of orbitals often changes a share by 10 to 60% of itself."}, "notes": ["Our DFT code projects the states on free atoms' orbitals, made orthogonal by Löwdin's method, and our own script averages over energy, so counts and shares are approximate.", "A shell's centre is the mean energy of the middle 80% of its filled states, over all its element's atoms, and its marks are the means around their 10% and 90% points. Its count includes its share of the bonds, so a formally empty shell has one too.", "What a shell has below the lowest energy that is counted, as in the 2s bands of N, O and F, is left out, so its count can be short.", "Energies are from the valence-band top, and states are counted down to −12 eV. A shell may have gaps between its marks, so its centre is a mean and needn't be a level. Weight in a distant band can pull a mark far out, and the centre too.", "The U lowers the filled states of the shell that it acts on and raises the empty ones, so these figures depend on its size.", "The shares of the highest filled and the lowest empty state are means over any states that are degenerate with them. Those within 0.3 eV can differ, since a flatter band nearby can outweigh that state.", "The rest of the states lies in shells that aren't named, such as most elements' outer s, or in no orbital, as between the atoms. Most metals' empty p shells aren't projected on, so their neighbours' counts and shares take in part of that weight.", "The remaining notes are on the crystal's structure and ground state.", "In our tests on oxides, the gap in r²SCAN with a U missed measured ones by 0.5 eV on average, and was about as often too wide as too narrow.", "r²SCAN+U can choose the wrong magnetic order, or give one to a crystal that really has none."], "caution": "The crystal's structure or ground state is in some doubt; see the notes after the results.", "structure": {"cell": {"a": 14.759, "b": 6.277, "c": 6.903}, "sites": [["V", "2a", 0, 0, 0], ["V", "2b", 0.5, 0, 0.4395], ["V", "4c", 0.1, 0, 0.4453], ["V", "4c", 0.1997, 0, 0.8906], ["V", "4c", 0.3003, 0, 0.4462], ["V", "4c", 0.3995, 0, 0.9973], ["O", "2a", 0, 0, 0.2504], ["O", "4c", 0.1999, 0, 0.6403], ["O", "4c", 0.4002, 0, 0.2495], ["O", "4e", 0.5, 0.1935, 0.9501], ["O", "8f", 0.0999, 0.1929, 0.9454], ["O", "8f", 0.2996, 0.193, 0.9444], ["F", "2a", 0, 0, 0.6387], ["F", "4c", 0.2003, 0, 0.2524], ["F", "4c", 0.3996, 0, 0.6397]], "relaxed_in": "r²SCAN+U (U = 1 eV on V)", "starting_structure": "a calculated one from the Materials Project"}, "values": {"filled_shells": {"V 3d": {"electrons_per_atom": 3.0, "centre_eV": -3.05, "lower_mark_eV": -6.4, "upper_mark_eV": -0.3}, "O 2p": {"electrons_per_atom": 4.9, "centre_eV": -4.25, "lower_mark_eV": -6.3, "upper_mark_eV": -2.4}, "F 2p": {"electrons_per_atom": 5.6, "centre_eV": -6.04, "lower_mark_eV": -7.1, "upper_mark_eV": -4.2}}, "shares_within_0.3_eV_of_the_valence_band_top_percent": {"V 3d": 82, "O 2p": 14, "F 2p": 2, "the rest": 2}, "shares_within_0.3_eV_of_the_conduction_band_bottom_percent": {"V 3d": 86, "O 2p": 11, "F 2p": 1, "the rest": 2}, "shares_of_the_highest_filled_state_percent": {"V 3d": 72, "O 2p": 22, "F 2p": 3, "the rest": 3}, "shares_of_the_lowest_empty_state_percent": {"V 3d": 90, "O 2p": 8, "the rest": 2}, "other_spins_edge_below_the_valence_band_top_eV": 1.86, "other_spins_edge_above_the_conduction_band_bottom_eV": 1.14, "top_and_bottom_have_opposite_spins": false}, "ground_state": {"method": "r²SCAN+U", "program": "our DFT code", "energy_above_hull_meV_per_atom": 1, "magnetic_order": "ferromagnetic"}, "notes_on_the_results": {"notes": ["The remaining notes are on the crystal's structure and ground state.", "The electrons with a U may settle in several states, and this is the lowest that a search found in this cell."]}, "run_times": {"this_property": ["Our DFT code, r²SCAN+U single point with density of states (30 atoms, 147 k-points, 576-point k-mesh for the density of states, spin-polarised): 7.3 min on 16 vCPUs (Intel Xeon)."]}}